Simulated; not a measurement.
{"formula": "KLuPo2", "space_group": "P6_3/mmc", "property": "refractive index and optical absorption", "method": {"name": "r²SCAN+rVV10 by independent particles, moved to HSE06's gap, without excitons, local fields, phonons or spin–orbit coupling", "program": "dft", "known_error": "In our test on PbTe, whose gap spin–orbit coupling nearly closes, this method falsely made it a solar cell of 28% efficiency."}, "notes": ["If p, d or f levels of Po form a band edge, spin–orbit coupling mixes them, which can brighten a weak or forbidden transition, though not one that parity forbids, and can shrink the spread between polarisations.", "The onsets share the error of HSE06's gap. We have no test against measurement on compounds of Po or At, and in our tests on 56 of Tl, Pb or Bi, HSE06 without spin–orbit coupling missed the measured gap by 0.5 eV on average, and was usually too wide.", "The remaining notes are on the crystal's structure and ground state.", "Nearly all the compounds of Po from which the hull is built are copies of like elements' compounds, so a missing competing phase is likelier than usual.", "Without spin–orbit coupling, the gap in r²SCAN+rVV10 of a compound of Pb, Bi or Po can be far wider than the real one, as it is in PbTe and Bi₂Te₃.", "With spin–orbit coupling a gap in r²SCAN+rVV10 is usually too narrow, so it needn't be nearer the real one than the gap without."], "caution": "Some of these results are doubtful; see the notes after them.", "values": {"refractive_index_at_long_wavelengths": 2.73, "electronic_permittivity": 7.43, "refractive_index_at_589_nm": 3.25, "refractive_index_at_589_nm_by_polarisation": {"across c": 3.39, "along c": 2.93}, "birefringence_at_long_wavelengths": 0.192, "birefringence_at_589_nm": 0.467, "abbe_number": null, "onset_of_direct_absorption_at_1_per_μm_eV": 2.3, "onset_above_band_gap_eV": 0.55, "onset_of_direct_absorption_at_10_per_μm_eV": 2.61, "direct_absorption_at_589_nm_per_μm": 0, "efficiency_of_an_ideal_solar_cell_0.5_μm_thick_by_direct_absorption_percent": 12.2}, "structure": {"cell": {"a": 4.477, "c": 16.715}, "sites": [["K", "2c", "1/3", "2/3", 0.25], ["Lu", "2a", 0, 0, 0], ["Po", "4f", "1/3", "2/3", 0.6044]], "relaxed_in": "r²SCAN+rVV10", "starting_structure": "a guess, made by putting other elements into a structure that a learned potential had relaxed, and scaling its cell"}, "ground_state": {"method": "r²SCAN+rVV10", "program": "dft", "energy_above_hull_meV_per_atom": 8, "magnetic_order": "none"}, "notes_on_the_results": {"notes": ["Spin–orbit coupling takes much of HSE06's gap, so this spectrum, which lacks it, may be far from the real one.", "Every transition is moved up by 0.17 eV, which makes the least direct gap 2.13 eV, as in HSE06. The band gap in HSE06 is 1.75 eV, and without phonons nothing is absorbed between the two.", "The transition across r²SCAN+rVV10's least direct gap, at Γ, is forbidden or nearly so: its Kane energy 2|p|²/m is under 0.01 eV. The first transition at that point whose mean Kane energy is 1 eV or more lies 0.07 eV higher.", "Some polarisation reaches 1 per μm at 2.26 eV, and at 2.54 eV all of them do, a spread of 0.29 eV. By axis, it is first reached at 2.26 eV across c and 2.54 eV along c.", "Up to 9 eV, the mean ε₂, smoothed by 0.1 eV, has peaks of 14 at 2.9 eV, 9.9 at 5.0 eV and 10 at 6.1 eV.", "The mean index rises by 0.9114 from 656 to 486 nm, for an Abbe number of 2.5, which doesn't count, since the crystal absorbs at or near those wavelengths.", "Sunlight (AM1.5G) offers 21.0 mA/cm² above the band gap of 1.75 eV, of which a film 500 nm thick on a mirror, with no reflection at its front, absorbs 9.3 by direct transitions. With only the radiative loss of a perfect absorber with that gap, a film's efficiency would be 12.2%. With so indirect a gap a real film also absorbs with a phonon's help, as silicon does, and could be far more efficient.", "Spin–orbit coupling, which is left out, narrows the least direct gap by 0.90 eV, and may move the onsets by as much. The absorption at 589 nm could then be much stronger. A solar cell's efficiency could be far from this one.", "The remaining notes are on the crystal's structure and ground state.", "The crystal lies 8 meV per atom above another structure of this formula, one built by analogy with a form of KErTe₂, in space group R-3m."]}, "run_times": {"this_property": ["HSE06 single point with band energies (8 atoms, 72 k-points, bands at 1 k-point): 1.7 min on 16 vCPUs (Intel Xeon).", "r²SCAN+rVV10 single point with independent-particle optics, 2 runs (8 atoms, 98 k-points): 33 s (1 k-point for the optics, 27 empty bands) and 5.2 min (60 empty bands, k·p interpolation between the k-points) on 4 vCPUs (AMD EPYC).", "Together these used 50 vCPU-minutes."]}}